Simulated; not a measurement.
{"formula": "In5Se5Br", "space_group": "Pmn2_1", "property": "band gap", "method": {"name": "HSE06, without phonons or spin–orbit coupling, but for the values that name the coupling", "program": "dft", "known_error": "In our tests on 150 semiconductors to which it gave 1 to 4 eV, HSE06 missed the measured gap by 0.3 eV on average, and was up to about 1 eV too narrow in ionic ones."}, "notes": ["HSE06's band edges were sought on its k-mesh, at points where the ground state's bands lie at or near their edges, and where its own levels pointed to a narrower gap. So a place that symmetry doesn't fix is usually taken from those bands, and is only rough.", "In our tests on 16 gaps under 4 eV, HSE06 with the coupling was 0.2 eV narrower than measured on average, and it can be 1 eV narrower in an ionic crystal.", "Coordinates of k are in the reciprocal axes of the conventional cell."], "values": {"band_gap_eV": 1.2, "gap_type": "indirect", "valence_top_at": "near k = (0.01, 0.21, 0.02)", "conduction_bottom_at": "zone-boundary point k = (0, 0, 0.5)", "least_direct_gap_eV": 1.33, "least_direct_gap_at": "near k = (0, 0.22, 0.25)", "band_gap_with_spin_orbit_eV": 1.15}, "structure": {"cell": {"a": 4.099, "b": 9.35, "c": 15.355}, "sites": [["In", "2a", 0, 0.0234, 0], ["In", "2a", 0, 0.3083, 0.0483], ["In", "2a", 0, 0.3921, 0.6511], ["In", "2a", 0, 0.6459, 0.8538], ["In", "2a", 0, 0.8961, 0.2701], ["Se", "2a", 0, 0.075, 0.406], ["Se", "2a", 0, 0.2744, 0.8151], ["Se", "2a", 0, 0.4285, 0.2054], ["Se", "2a", 0, 0.5308, 0.4944], ["Se", "2a", 0, 0.7955, 0.1055], ["Br", "2a", 0, 0.9067, 0.7034]], "relaxed_in": "r²SCAN+rVV10", "starting_structure": "a measured one from the Crystallography Open Database"}, "ground_state": {"method": "r²SCAN+rVV10", "program": "dft", "energy_above_hull_meV_per_atom": 12, "band_gap_eV": 0.88, "magnetic_order": "none"}, "notes_on_the_results": {"notes": ["At their nearest, the two edges' k-points lie 0.24 Å⁻¹ apart.", "The gap with spin–orbit coupling is HSE06's, less the 0.05 eV that the coupling takes from the gap in r²SCAN on this structure."]}, "run_times": {"this_property": ["HSE06 single point with band energies (22 atoms, 30 k-points, bands at 7 k-points): 76 s on 32 vCPUs (AMD EPYC).", "r²SCAN single point (22 atoms, 16 k-points): 22 s on 4 vCPUs (AMD EPYC).", "r²SCAN single point (22 atoms, 72 k-points): 13 s on 16 vCPUs (AMD EPYC).", "r²SCAN single point with band energies, 4 runs (22 atoms, 42 k-points): from 21 s (bands at 16 k-points) to 44 s (bands at 78 k-points) on 16 vCPUs (AMD EPYC), summing to 2.2 min.", "r²SCAN+SOC single point with band energies (22 atoms, 36 k-points, with a search for the band edges over many further k-points): 4.7 min on 16 vCPUs (AMD EPYC).", "Together these used 2.6 vCPU-hours.", "Of these, the runs added for a study of the band edges with spin–orbit coupling (methods run: r²SCAN, r²SCAN+SOC) used 1.9 vCPU-hours.", "A calculation may also rest on runs that weren't added for it."]}}